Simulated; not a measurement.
{"series": "Guests put into the same voids of amorphous TaB₂, in which only the guest changes", "guest": "Pt", "host": "amorphous TaB₂", "what": "One extra Pt atom, put in turn into each cell's roomiest void and the roomiest that lies 4.5 Å or more from that, and the lowest way that was found out of the place in which it comes to rest. That can be the site of a host atom, which it has pushed away. These are single hops, often uphill or with neighbours moving too, and not a path across the film.", "method": "Plane-wave PAW DFT in our DFT code, in neutral cells at the host's own lattice, with a Gaussian smearing of 0.1 eV and no vibrational terms. r²SCAN relaxed the atoms to about 0.025 eV/Å, and ran climbing-image elastic bands to 0.06, at the one k-point (¼, ¼, ¼) and without the program's default test that a top has only one unstable direction. Its energies are single points with a search for lower electronic states, on a shifted 2×2×2 mesh, with a smooth cutoff centred on 570 eV, and are extrapolated to no smearing. PBEsol and RPBE have the same structures, scaled to the host's volume in that functional, with no relaxation or search of their own, so a very low barrier can come out negative. They start from r²SCAN's state, or for a foreign guest from V to Ni afresh, with a moment on it.", "search": "The learned potential PET-MAD-S 1.6 let the guest fall, up to six times, to any lower state that it found within 2 Å or behind a barrier under 0.3 eV. It then pulled it in up to 16 directions until it rested in a well 2 Å or more away, and relaxed up to six of those paths. r²SCAN ran up to four of the lowest. From r²SCAN's start, another learned potential then made bands to up to 32 points around the guest, and r²SCAN ran up to three of the lowest. Where r²SCAN met a lower start, both searches proposed again from there, for up to six rounds in all. r²SCAN's lowest band from the last start that moves the guest 1.8 Å or more is given, with any that ends in a well preferred. In 1 of the voids a like guest's result pointed to a much lower path or site, so its path, or its whole structure with this guest in its place, was tried too, with more rounds from any lower start. ", "definitions": "The solution energy is the cell's with the guest, less the host's and that of an atom of the guest's element. Where the host relaxed to a lower state once the guest was taken out, that state is the reference (host_settled_by_eV). The barrier is the path's top over its start, and the top over the element is the sum of those two. Any settling of the glass along the path counts in its top and end. An element's reference is its crystal, relaxed in each functional: face-centred cubic Pt. A rate is (kT/h) exp(−barrier/kT), with that prefactor assumed, for a guest that is already at the start. It ignores the hop back, and so is no rate of diffusion. Neighbours lie within 0.45 Å of the sum of the two covalent radii. Charges and volumes are Bader's, and are null where the program warned of unstable basins at or beside the guest, and for Be, whose charges proved erratic. Moments are Hirshfeld's, and in a host that is otherwise no magnet a small one on the cell alone may be an artefact. atoms_near lists those within 3.6 Å of the guest, by their x, y and z from it in Å. band is at the one k-point, and gives each image's distance of the guest from its start in Å, and its energy in eV. Of the other bands, an unfinished one was usually stopped as too high, so its top is no saddle, and one to no well ends under 0.05 eV below its top. band's_warnings are the program's own codes. estimated_change_at_a_relaxed_volume_eV comes from the pressures and the bulk modulus, and isn't included in any value.", "lab_check": "This missed its check. It rests on three loose measurements of Cu's activation energy, with a mark of 25% on average. The last probably includes the energy of solution, and our mean top over the element is 58% under it. We found no value that we could use for amorphous Ta–N, Ta–Si–N, Ti–Si–N, W–N or a carbide. In 32 scored cases in metallic glasses the same barrier was on average 53% off, and too low in all. So these single hops' barriers and rates shouldn't be taken for those of long-range diffusion. No solution energy was checked.", "known_errors": "Sites differ, so in nitrides and carbides a case's mean solution energy has a standard error of about 0.24 eV (34% of its typical size), and its mean barrier one of 0.23 eV (18%). In other hosts those are 0.16 eV (26%) and 0.18 eV (16%). A missed path leaves a barrier too high, and a missed site leaves a solution energy too high and usually its barrier too low. A settling of the glass that no run exposed counts as binding, and leaves a solution energy too low. The later rounds of the search lowered the first round's top by over 0.1 eV in 161 of 791 voids. In 5% of hops the motion across the top is chiefly the host's, so the barrier of the guest's own step may differ. In 15 cases, a search twice as hard from another seed moved 90 solution energies by a mean of 0.24 eV (31% of their mean size): 22 down and 14 up by over 0.1 eV, and at worst by 2.0. It moved 88 barriers by a mean of 0.29 eV (22% of their mean size): 22 down and 24 up by over 0.1 eV, and at worst by 2.5. It moved those 15 cases' mean barriers by a mean of 0.16 eV (12% of their mean size). Going from the one k-point to the mesh moved 1309 barriers of voids and vacancies by a mean of 0.05 eV (5% of their mean size), and a 3×3×3 mesh then moved 16 voids' barriers by a mean of 0.02 eV (1% of their mean size). VASP's r²SCAN, on the same structures, differed from 23 barriers by a mean of 0.005 eV (0.5% of their mean size). The test of a top's order left 13 voids' barriers unchanged, 12 of them in metallic glasses. Three more, in trial cells of nitrides, gave no comparison, as the repeat found a lower start. No larger cell was tried.", "the_host": {"cells": "3 periodic cells with no surface, chosen from four or five for a low energy and no strong Bragg peak, though so small a cell can be partly ordered or demixed. Learned potentials quenched them from the melt (NEP89, under 1 GPa, at about 40 K/ps). The learned PET-MAD-S 1.6 annealed each briefly and kept whichever of 520 or more local disturbances, swaps of unlike atoms among them, lowered it, and r²SCAN relaxed it to about zero stress. Such a glass can still settle further, and a deposited film can be more porous, less pure or crystalline.", "atoms_in_a_cell": {"B": 80, "Ta": 40}, "in_r²SCAN_without_spin": {"density_g_cm3": 11.28, "one_cell's_rough_bulk_modulus_GPa": 250, "states_at_the_Fermi_level_per_eV_and_atom": 0.24, "mean_Bader_charges_e": {"B": -0.72, "Ta": 1.44}}}, "over_the_voids": {"solution_energy_eV": {"count": 6, "mean": {"PBEsol": 0.09, "RPBE": 0.26}, "r²SCAN's_range": [-0.81], "methods'_agreement_beyond_0.05_eV": {"on_each_member's_sign": {"agree": 6, "disagree": 0}, "on_each_pair's_order": {"agree": 15, "disagree": 0}}}, "barrier_eV": {"count": 6, "mean": {"r²SCAN": 2.0, "PBEsol": 1.89, "RPBE": 1.84}, "r²SCAN's_standard_error": 0.26, "methods'_agreement_beyond_0.05_eV": {"on_each_member's_sign": {"agree": 6, "disagree": 0}, "on_each_pair's_order": {"agree": 14, "disagree": 0, "too_close_to_tell": 1}}}, "top_over_the_element_eV": {"count": 6, "mean": {"r²SCAN": 2.28, "PBEsol": 1.98, "RPBE": 2.1}, "r²SCAN's_range": [1.4, 3.24], "methods'_agreement_beyond_0.05_eV": {"on_each_member's_sign": {"agree": 6, "disagree": 0}, "on_each_pair's_order": {"agree": 15, "disagree": 0}}}}, "voids": [{"cell": 1, "solution_energy_eV": {"r²SCAN": 0.81, "PBEsol": 0.56, "RPBE": 0.74}, "barrier_eV": {"r²SCAN": 2.43, "PBEsol": 2.3, "RPBE": 2.25}, "top_over_the_element_eV": {"r²SCAN": 3.24, "PBEsol": 2.85, "RPBE": 2.98}, "end_over_start_eV": {"r²SCAN": 1.61, "PBEsol": 1.61, "RPBE": 1.53}, "log10_of_the_hop's_rate_per_s": {"100 °C": {"r²SCAN": -19.9, "PBEsol": -18.1, "RPBE": -17.4, "spread": 2.5}, "400 °C": {"r²SCAN": -5.0, "PBEsol": -4.1, "RPBE": -3.7, "spread": 1.3}}, "in_r²SCAN": {"start's_distance_from_the_void_Å": 1.4, "at_the_start": {"neighbours": {"B": {"count": 5, "shortest_Å": 2.07, "mean_Å": 2.19}, "Ta": {"count": 6, "shortest_Å": 2.61, "mean_Å": 2.89}}, "charge_e": -0.94, "volume_Å³": 16.8, "moment_μB": 0.0}, "host_atoms_displaced_over_1_Å_at_the_start": {}, "rise_in_the_cell's_pressure_on_insertion_GPa": 2.83, "estimated_change_at_a_relaxed_volume_eV": {"solution_energy": -0.11, "barrier": -0.03}, "at_the_top": {"neighbours": {"B": {"count": 4, "shortest_Å": 2.05, "mean_Å": 2.29}, "Ta": {"count": 5, "shortest_Å": 2.52, "mean_Å": 2.86}}, "charge_e": -0.87, "volume_Å³": 18.2, "moment_μB": 0.0, "atoms_near": "B 0.74 -1.87 0.42; B 0.44 1.45 1.46; B -1.50 0.64 1.70; Ta -0.11 -0.83 -2.38; B 1.71 0.65 -1.89; Ta 0.15 -0.94 2.47; Ta 0.98 2.51 -0.82; B -2.68 0.79 0.45; B -0.94 1.78 -2.13; B -2.78 -0.72 -0.64; Ta -1.31 -2.71 -0.36; B -0.45 2.85 1.07; B 1.01 -2.80 -0.92; B 2.91 0.95 -0.70; Ta 2.94 -1.42 0.02; B -2.09 2.25 1.18; B 1.51 1.19 2.78"}, "moving_most_across_the_top": "the guest", "at_the_end": {"neighbours": {"B": {"count": 4, "shortest_Å": 2.06, "mean_Å": 2.15}, "Ta": {"count": 4, "shortest_Å": 2.59, "mean_Å": 2.66}}, "charge_e": -0.95, "volume_Å³": 17.8, "moment_μB": 0.0}, "jump_Å": 2.38, "neighbours_left_behind": 7, "other_atoms_that_moved_over_1_Å": ["B 2.3"], "band": [[0.0, 0.0], [0.3, 0.65], [0.4, 1.89], [0.5, 1.45], [1.3, 2.32], [2.0, 1.72], [2.4, 1.54]], "other_bands'_tops_eV": ["2.46", "2.93", "2.97", "3.07", "2.82 (unfinished)"], "moved_with_spin": false, "rise_in_the_cell's_pressure_from_start_to_top_GPa": 0.34}}, {"cell": 1, "solution_energy_eV": {"r²SCAN": 0.53, "PBEsol": 0.22, "RPBE": 0.49}, "barrier_eV": {"r²SCAN": 1.61, "PBEsol": 1.74, "RPBE": 1.52}, "top_over_the_element_eV": {"r²SCAN": 2.14, "PBEsol": 1.96, "RPBE": 2.01}, "end_over_start_eV": {"r²SCAN": 0.79, "PBEsol": 0.73, "RPBE": 0.66}, "log10_of_the_hop's_rate_per_s": {"100 °C": {"r²SCAN": -8.8, "PBEsol": -10.6, "RPBE": -7.6, "spread": 3.0}, "400 °C": {"r²SCAN": 1.1, "PBEsol": 0.1, "RPBE": 1.8, "spread": 1.7}}, "in_r²SCAN": {"start's_distance_from_the_void_Å": 0.8, "at_the_start": {"neighbours": {"B": {"count": 6, "shortest_Å": 2.06, "mean_Å": 2.25}, "Ta": {"count": 6, "shortest_Å": 2.77, "mean_Å": 2.94}}, "charge_e": -0.92, "volume_Å³": 17.6, "moment_μB": 0.0}, "host_atoms_displaced_over_1_Å_at_the_start": {"B": 3}, "rise_in_the_cell's_pressure_on_insertion_GPa": 2.56, "estimated_change_at_a_relaxed_volume_eV": {"solution_energy": -0.09, "barrier": -0.09}, "at_the_top": {"neighbours": {"B": {"count": 4, "shortest_Å": 2.03, "mean_Å": 2.28}, "Ta": {"count": 4, "shortest_Å": 2.5, "mean_Å": 2.61}}, "charge_e": -0.91, "volume_Å³": 17.6, "moment_μB": 0.0}, "moving_most_across_the_top": "the guest", "at_the_end": {"neighbours": {"B": {"count": 6, "shortest_Å": 2.05, "mean_Å": 2.28}, "Ta": {"count": 6, "shortest_Å": 2.63, "mean_Å": 2.91}}, "charge_e": -1.0, "volume_Å³": 17.8, "moment_μB": 0.0}, "jump_Å": 2.5, "neighbours_left_behind": 7, "other_atoms_that_moved_over_1_Å": ["B 1.9"], "band": [[0.0, 0.0], [0.0, 0.15], [0.1, 0.56], [0.2, 0.65], [0.7, 1.17], [1.2, 1.56], [1.7, 1.22], [2.0, 0.97], [2.3, 0.88], [2.4, 0.73], [2.5, 0.68]], "other_bands'_tops_eV": ["1.97 (unfinished)", "2.05 (unfinished)", "3.01 (unfinished)", "3.19 (unfinished)", "3.41 (unfinished)"], "moved_with_spin": false, "rise_in_the_cell's_pressure_from_start_to_top_GPa": 1.02}}, {"cell": 2, "barrier_eV": {"PBEsol": 1.16}, "end_over_start_eV": {"PBEsol": 0.98, "RPBE": 0.89}, "log10_of_the_hop's_rate_per_s": {"100 °C": {"r²SCAN": -3.6, "PBEsol": -2.7, "RPBE": -2.1, "spread": 1.5}, "400 °C": {"r²SCAN": 4.0, "PBEsol": 4.5, "RPBE": 4.8, "spread": 0.8}}, "in_r²SCAN": {"start's_distance_from_the_void_Å": 0.2, "at_the_start": {"neighbours": {"B": {"count": 6, "shortest_Å": 2.11, "mean_Å": 2.23}, "Ta": {"count": 5, "shortest_Å": 2.63, "mean_Å": 2.75}}, "charge_e": -1.11, "volume_Å³": 16.6, "moment_μB": 0.0}, "host_atoms_displaced_over_1_Å_at_the_start": {"B": 1}, "rise_in_the_cell's_pressure_on_insertion_GPa": 3.22, "estimated_change_at_a_relaxed_volume_eV": {"solution_energy": -0.16, "barrier": -0.03}, "at_the_top": {"neighbours": {"B": {"count": 5, "shortest_Å": 1.97, "mean_Å": 2.16}, "Ta": {"count": 6, "shortest_Å": 2.65, "mean_Å": 2.87}}, "charge_e": -1.04, "volume_Å³": 16.7, "moment_μB": 0.0}, "moving_most_across_the_top": "B, 2.0 Å from the guest", "at_the_end": {"neighbours": {"B": {"count": 4, "shortest_Å": 2.04, "mean_Å": 2.11}, "Ta": {"count": 6, "shortest_Å": 2.66, "mean_Å": 2.78}}, "charge_e": -1.28, "volume_Å³": 17.1, "moment_μB": 0.0}, "jump_Å": 2.51, "neighbours_left_behind": 8, "other_atoms_that_moved_over_1_Å": ["B 1.4", "B 1.3"], "band": [[0.0, 0.0], [0.1, 0.12], [0.6, 1.0], [1.0, 1.16], [1.5, 1.27], [1.7, 1.21], [1.8, 1.28], [2.0, 0.82], [2.0, 0.83], [2.1, 0.83], [2.5, 0.93]], "band's_warnings": ["neb_end_point"], "other_bands'_tops_eV": ["2.61 (unfinished)", "4.75 (unfinished)", "5.26 (unfinished)"], "moved_with_spin": false, "rise_in_the_cell's_pressure_from_start_to_top_GPa": 0.28}}, {"cell": 2, "took_the_site_of_a_host_atom": "B", "doubts": ["Some of these results are doubtful; see the notes after them."], "solution_energy_eV": {"PBEsol": 0.06, "RPBE": 0.18}, "barrier_eV": {"PBEsol": 1.24, "RPBE": 1.44}, "top_over_the_element_eV": {"PBEsol": 1.31, "RPBE": 1.62}, "end_over_start_eV": {"PBEsol": 1.27, "RPBE": 1.45}, "log10_of_the_hop's_rate_per_s": {"100 °C": {"r²SCAN": -8.5, "PBEsol": -3.9, "RPBE": -6.6, "spread": 4.6}, "400 °C": {"r²SCAN": 1.3, "PBEsol": 3.8, "RPBE": 2.3, "spread": 2.5}}, "in_r²SCAN": {"start's_distance_from_the_void_Å": 2.9, "at_the_start": {"neighbours": {"B": {"count": 6, "shortest_Å": 2.22, "mean_Å": 2.28}, "Ta": {"count": 6, "shortest_Å": 2.58, "mean_Å": 2.79}}, "charge_e": -0.86, "volume_Å³": 16.7, "moment_μB": 0.0}, "host_atoms_displaced_over_1_Å_at_the_start": {"B": 7, "Ta": 1}, "rise_in_the_cell's_pressure_on_insertion_GPa": 4.08, "estimated_change_at_a_relaxed_volume_eV": {"solution_energy": -0.26, "barrier": 0.11}, "at_the_top": {"neighbours": {"B": {"count": 5, "shortest_Å": 2.12, "mean_Å": 2.35}, "Ta": {"count": 6, "shortest_Å": 2.56, "mean_Å": 2.85}}, "charge_e": -0.8, "volume_Å³": 17.9, "moment_μB": 0.0}, "moving_most_across_the_top": "the guest", "at_the_end": {"neighbours": {"B": {"count": 5, "shortest_Å": 2.11, "mean_Å": 2.32}, "Ta": {"count": 6, "shortest_Å": 2.62, "mean_Å": 2.88}}, "charge_e": -0.87, "volume_Å³": 17.7, "moment_μB": 0.0}, "jump_Å": 2.58, "neighbours_left_behind": 6, "other_atoms_that_moved_over_1_Å": ["B 1.9", "B 1.4", "B 1.1"], "band": [[0.0, 0.0], [0.0, 0.34], [0.0, 0.31], [0.0, 0.54], [0.1, 0.95], [0.3, 0.97], [0.6, 1.36], [0.6, 1.45], [1.2, 1.63], [2.0], [2.6, 1.59]], "other_bands'_tops_eV": ["3.32", "3.32 (unfinished)", "4.13 (unfinished)", "4.15 (unfinished)"], "moved_with_spin": false, "rise_in_the_cell's_pressure_from_start_to_top_GPa": -1.04}, "notes_on_the_results": {"doubts": ["The end lies under 0.05 eV below the top, on the band or in the single points, so the guest may fall straight back."]}}, {"cell": 3, "took_the_site_of_a_host_atom": "Ta", "solution_energy_eV": {"r²SCAN": -0.09, "PBEsol": -0.18, "RPBE": -0.07}, "end_over_start_eV": {"PBEsol": 2.57, "RPBE": 2.47}, "log10_of_the_hop's_rate_per_s": {"100 °C": {"r²SCAN": -26.6, "PBEsol": -25.9, "RPBE": -23.1, "spread": 3.5}, "400 °C": {"r²SCAN": -8.7, "PBEsol": -8.4, "RPBE": -6.8, "spread": 1.9}}, "in_r²SCAN": {"start's_distance_from_the_void_Å": 1.9, "at_the_start": {"neighbours": {"B": {"count": 5, "shortest_Å": 2.15, "mean_Å": 2.27}, "Ta": {"count": 6, "shortest_Å": 2.81, "mean_Å": 3.08}}, "charge_e": -0.65, "volume_Å³": 19.0, "moment_μB": 0.0}, "host_atoms_displaced_over_1_Å_at_the_start": {"B": 1, "Ta": 1}, "rise_in_the_cell's_pressure_on_insertion_GPa": 2.75, "estimated_change_at_a_relaxed_volume_eV": {"solution_energy": -0.11, "barrier": -0.25}, "at_the_top": {"neighbours": {"B": {"count": 5, "shortest_Å": 2.11, "mean_Å": 2.33}, "Ta": {"count": 5, "shortest_Å": 2.62, "mean_Å": 2.82}}, "charge_e": -0.85, "volume_Å³": 19.4, "moment_μB": 0.0}, "moving_most_across_the_top": "B, 2.3 Å from the guest", "at_the_end": {"neighbours": {"B": {"count": 3, "shortest_Å": 2.07, "mean_Å": 2.3}, "Ta": {"count": 8, "shortest_Å": 2.65, "mean_Å": 2.84}}, "charge_e": -1.3, "volume_Å³": 18.3, "moment_μB": 0.0}, "jump_Å": 4.32, "neighbours_left_behind": 9, "other_atoms_that_moved_over_1_Å": ["B 2.3", "B 1.7", "B 1.3"], "band": [[0.0, 0.0], [0.6, 1.06], [1.7, 2.0], [2.0, 2.39], [1.9, 2.24], [2.0, 2.34], [2.1, 2.22], [2.5, 2.94], [3.1, 2.77], [3.9, 2.86], [4.3, 2.66]], "other_bands'_tops_eV": ["4.08 (unfinished)", "4.27 (unfinished)"], "moved_with_spin": false, "rise_in_the_cell's_pressure_from_start_to_top_GPa": 2.16}}, {"cell": 3, "took_the_site_of_a_host_atom": "B", "solution_energy_eV": {"r²SCAN": -0.81, "PBEsol": -0.98}, "barrier_eV": {"r²SCAN": 2.21, "PBEsol": 2.0, "RPBE": 2.04}, "top_over_the_element_eV": {"r²SCAN": 1.4, "PBEsol": 1.02}, "end_over_start_eV": {"r²SCAN": 1.96, "PBEsol": 1.71, "RPBE": 1.78}, "log10_of_the_hop's_rate_per_s": {"100 °C": {"r²SCAN": -17.0, "PBEsol": -14.2, "RPBE": -14.6, "spread": 2.8}, "400 °C": {"r²SCAN": -3.4, "PBEsol": -1.9, "RPBE": -2.1, "spread": 1.5}}, "in_r²SCAN": {"start's_distance_from_the_void_Å": 2.4, "at_the_start": {"neighbours": {"B": {"count": 4, "shortest_Å": 2.16, "mean_Å": 2.31}, "Ta": {"count": 7, "shortest_Å": 2.67, "mean_Å": 2.87}}, "charge_e": -0.99, "volume_Å³": 17.9, "moment_μB": 0.0, "atoms_near": "B 1.51 1.37 -0.73; B -0.34 -2.27 0.36; B 0.09 1.18 -2.04; B -0.93 -0.18 -2.22; Ta -2.24 1.21 -0.82; Ta 0.57 -1.34 2.26; Ta 1.32 -1.97 -1.30; B -1.83 -1.88 1.01; B 2.44 0.07 -1.46; Ta 2.73 0.12 0.86; B -2.84 -0.64 0.38; Ta 0.70 2.40 1.55; Ta -1.84 1.01 2.21; Ta -1.95 -2.09 -1.31; B 1.53 0.70 2.79; B -1.38 2.90 0.57; Ta 0.20 3.34 -1.20; B 0.90 -3.40 0.71"}, "host_atoms_displaced_over_1_Å_at_the_start": {"B": 5}, "rise_in_the_cell's_pressure_on_insertion_GPa": 3.23, "estimated_change_at_a_relaxed_volume_eV": {"solution_energy": -0.15, "barrier": 0.02}, "at_the_top": {"neighbours": {"B": {"count": 3, "shortest_Å": 2.13, "mean_Å": 2.26}, "Ta": {"count": 5, "shortest_Å": 2.51, "mean_Å": 2.72}}, "charge_e": -1.09, "volume_Å³": 19.7, "moment_μB": 0.0}, "moving_most_across_the_top": "the guest", "at_the_end": {"neighbours": {"B": {"count": 4, "shortest_Å": 2.12, "mean_Å": 2.21}, "Ta": {"count": 7, "shortest_Å": 2.53, "mean_Å": 2.94}}, "charge_e": -1.07, "volume_Å³": 19.6, "moment_μB": 0.0}, "jump_Å": 1.98, "neighbours_left_behind": 5, "other_atoms_that_moved_over_1_Å": ["B 2.8", "B 2.0"], "band": [[0.0, 0.0], [0.1, 0.95], [0.2, 1.02], [0.1, 1.46], [0.1, 1.49], [0.1, 1.7], [0.2], [0.4, 1.42], [0.6, 1.39], [1.4, 2.1], [2.0, 1.9]], "other_bands'_tops_eV": ["2.37 (unfinished)", "4.37 (unfinished)", "4.39 (unfinished)", "4.90 (unfinished)"], "moved_with_spin": false, "rise_in_the_cell's_pressure_from_start_to_top_GPa": -0.18}}], "run_times": ["a search for paths on the learned potential PET-MAD-S 1.6 (121 atoms): 4,323 s on 16 vCPUs (Intel Xeon).", "r²SCAN relaxations and elastic bands in our DFT code, for a guest in a void, 18 runs (121 atoms): 32 to 97 s each on one H100.", "searches for saddles and their ends with a learned potential, and not DFT, 8 runs (121 atoms): 57 to 248 s each on one shared H100.", "searches for lower electronic states, and single points in r²SCAN, PBEsol and RPBE, in our DFT code, 6 runs (121 atoms): 77 to 85 s each on one H100.", "a search for paths on the learned potential PET-MAD-S 1.6, 3 runs (121 atoms): 1,823 to 3,031 s each on 4 vCPUs (AMD EPYC).", "r²SCAN relaxation of an element's crystal in our DFT code (1 atoms): 10 s on 8 vCPUs (AMD EPYC).", "PBEsol relaxation of an element's crystal in our DFT code (1 atoms): 7 s on 8 vCPUs (AMD EPYC).", "RPBE relaxation of an element's crystal in our DFT code (1 atoms): 7 s on 8 vCPUs (AMD EPYC).", "searches for lower electronic states, and single points in r²SCAN, PBEsol and RPBE, in our DFT code, 3 runs (120 atoms): 860 to 870 s each on 16 vCPUs (AMD EPYC)."]}